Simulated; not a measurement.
{"formula": "WSi2", "space_group": "I4/mmm", "property": "the elastic constants, and the bulk, shear and Young's moduli", "method": {"name": "small strains, starting from the crystal as relaxed in r²SCAN", "program": "VASP 6.6.1", "run_in": "r²SCAN", "as_run": ["VASP strained the relaxed crystal, in r²SCAN."], "in_general": "The cell is strained slightly along each independent direction, its atoms are relaxed, and the elastic constants are read from the stresses, in the ground state's own method and magnetic order. The moduli are Hill's means for a dense polycrystal at 0 K. They say how a perfect crystal gives at first, and nothing of when it yields or breaks. Our DFT code, VASP or ABINIT gives the forces and stresses, and our own scripts fit the constants to them. Outside our DFT code they also relax the atoms, and they correct VASP's stress for its cutoff."}, "notes": ["VASP strained the relaxed crystal, in r²SCAN."], "values": {"bulk_modulus_in_GPa": 236, "shear_modulus_in_GPa": 209, "Young's_modulus_in_GPa": 483}, "structure": {"cell": {"a": 3.211, "c": 7.8}, "sites": [["W", "2a", 0, 0, 0], ["Si", "4e", 0, 0, 0.3349]], "relaxed_in": "r²SCAN", "starting_structure": "a measured one from the Crystallography Open Database"}, "notes_on_the_results": {"notes": ["Elastic constants in GPa (atoms relaxed under strains of about 2%, x along a and y in the plane of a and b): C₁₁ = 453, C₁₂ = 120, C₁₃ = 99.3, C₃₃ = 587, C₄₄ = 221, C₆₆ = 217.", "A polycrystal, by Hill's mean: bulk modulus 236 GPa, shear modulus 209 GPa, Young's modulus 483 GPa, Poisson's ratio 0.16."]}, "run_times": {"this_calculation": ["The learned potential PET-OMat, finite-difference Hessian to precondition DFT's relaxation, 4 runs (3 atoms): 11 to 12 s each on 4 vCPUs (AMD EPYC), summing to 47 s.", "VASP, r²SCAN relaxation in a fixed cell for the elastic constants, 2 runs (3 atoms, 23×23×23 k-mesh, 2 steps): 7.4 to 7.8 min each on 32 vCPUs (AMD EPYC).", "VASP, r²SCAN relaxation in a fixed cell for the elastic constants, 2 runs (3 atoms, 23×23×23 k-mesh, 2 steps): 5.7 to 6.0 min each on 16 vCPUs (AMD EPYC).", "Together these used 11 vCPU-hours."]}}